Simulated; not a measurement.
{"formula": "La2CoGaBi", "space_group": "P4/mmm", "property": "plasma frequency and Fermi velocity", "method": {"name": "r²SCAN+rVV10", "program": "The DFT code and BoltzTraP2 26.3.1", "known_error": "In our tests on 28 metals, its plasma frequencies missed the measured ones by 13% in the median and were mostly too high, most of all in the magnets Fe and FeSn, at 1.7 and 2.6 times the measured."}, "notes": ["BoltzTraP2 interpolated the bands from 165 irreducible k-points. The sums over the Fermi surface are at 300 K, without spin–orbit coupling. The plasma frequency is Drude's, unscreened. All electrons are taken to have one mean free path λ, which isn't calculated. Correlations that make electrons heavier are left out.", "The remaining notes are on the crystal's structure and ground state.", "r²SCAN puts the magnetic metals Cr, Fe and Co too low in energy beside many of their compounds, so one that has been made can seem unstable, most of all where that element is among its competing phases."], "values": {"plasma_frequency_eV": 3.75, "rms_fermi_velocity_1e5_m_per_s": 5.78, "resistivity_times_mean_free_path_1e-16_ohm_m2": 20.8, "lowest_plasma_frequency_eV": 3.44, "highest_plasma_frequency_eV": 3.89, "resistivity_times_mean_free_path_along_best_axis_1e-16_ohm_m2": 19.5, "resistivity_times_mean_free_path_along_worst_axis_1e-16_ohm_m2": 24.3}, "structure": {"cell": {"a": 5.279, "c": 4.612}, "sites": [["La", "2e", 0, 0.5, 0.5], ["Co", "1b", 0, 0, 0.5], ["Ga", "1a", 0, 0, 0], ["Bi", "1c", 0.5, 0.5, 0]], "relaxed_in": "r²SCAN+rVV10", "starting_structure": "a calculated one from the Alexandria database"}, "ground_state": {"method": "r²SCAN+rVV10", "program": "dft", "energy_above_hull_meV_per_atom": 128, "magnetic_order": "none"}, "notes_on_the_results": {"notes": ["The plasma frequency is 3.89 eV in the ab plane and 3.44 along c, with a root mean square of 3.75. On their own k-mesh, these sums have 0.41 states per eV and atom at the Fermi level.", "The resistivity times λ is 19.5 × 10⁻¹⁶ Ω m² in the ab plane and 24.3 along c, with a harmonic mean of 20.8."]}, "run_times": {"this_property": ["r²SCAN+rVV10 single point with band energies, 2 runs (5 atoms, 360 k-points): 11 s (bands at 70 k-points) and 13 s (bands at 165 k-points) on 4 vCPUs (AMD EPYC).", "r²SCAN+rVV10 single point with band energies (5 atoms, 360 k-points, bands at 320 k-points): 10 s on 16 vCPUs (AMD EPYC).", "BoltzTraP2, band interpolation and Boltzmann transport, 2 runs (5 atoms, 4 bands): 6 s (70 irreducible k-points) and 6 s (165 irreducible k-points) on 4 vCPUs (AMD EPYC).", "Together these used 5.1 vCPU-minutes."]}}